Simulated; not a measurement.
{"formula": "Sc5HfP6", "space_group": "C2/m", "property": "optical response and colour of a metal", "method": {"name": "r²SCAN", "program": "dft", "known_error": "In our tests on 21 metals, its reflectance near 633 nm missed the measured one by 4 percentage points in the median, but by 19 to 28 in copper, TiN and AuAl₂, and in an earlier test by 38 in VN."}, "notes": ["The spectrum is that of independent particles, without local fields or spin–orbit coupling. The free electrons' damping isn't calculated, but taken as 0.1 eV. The transitions between bands are smeared by 0.1 eV, and their lifetimes, which would smooth peaks and dips, are left out.", "A reflectance is a flat surface's at normal incidence, and the colour is that of its mirror reflection in daylight. They and ε are means over polarisations. The film is free-standing and has that mean ε, and the sunlight is AM1.5G. The sphere is far smaller than the wavelength, and a value for a range is a mean over photon energy.", "The lowest plasmon is taken as the first energy at which ε₁ rises through zero with an ε₂ under 2, or under 5 if that zero is sharp. The strongest peak of energy loss can lie far higher. Over 8 eV ε₁ often grazes zero, so the plasmon can be many eV wide, and another zero could have counted. Its energy hasn't been tested against measurement."], "values": {"unscreened_plasma_energy_of_free_electrons_eV": 3.75, "least_unscreened_plasma_energy_over_polarisations_eV": 3.68, "polarisation_of_plasmon_and_onset": "none, as they are those of the mean ε", "lowest_plasmon_eV": 18.03, "interband_onset_eV": null, "reflectance_percent": {"450 nm": 40, "550 nm": 42, "633 nm": 40, "650 nm": 39}, "permittivity_at_633_nm": {"ε1": 10, "ε2": 12}, "interband_ε2": {"0.5 eV": 1.2, "0.75 eV": 3.1, "1 eV": 6.5, "1.25 eV": 9.6, "1.5 eV": 9.6, "2 eV": 12, "3 eV": 12, "5 eV": 9.7}, "colour_CIELAB": {"L*": 70, "a*": -2, "b*": 1, "C*": 2}, "sunlight_absorbed_by_an_opaque_piece_percent": 58, "daylight_through_a_10_nm_film_percent": 32, "width_of_hyperbolic_range_eV": 0.0, "absorption_of_a_small_sphere_in_water_um2_per_um3": {"400 to 700 nm": 12, "700 to 1350 nm": 6.2}, "mean_interband_ε2_from_800_to_2500_nm": 6.3}, "structure": {"cell": {"a": 6.487, "b": 11.233, "c": 6.488, "beta": 109.44}, "sites": [["Sc", "2a", 0, 0, 0], ["Sc", "4g", 0, 0.3326, 0], ["Sc", "4h", 0, 0.1665, 0.5], ["Hf", "2d", 0, 0.5, 0.5], ["P", "4i", 0.2522, 0, 0.7487], ["P", "8j", 0.2482, 0.3346, 0.7486]], "relaxed_in": "r²SCAN", "starting_structure": "a calculated one from the Alexandria database"}, "ground_state": {"method": "r²SCAN", "program": "dft", "energy_above_hull_meV_per_atom": 0, "magnetic_order": "none"}, "notes_on_the_results": {"notes": ["The free electrons' plasma energy is 3.75 eV (3.8 nearly perpendicular to the bc plane, 3.7 at 6° from c and 3.7 along b). The mean ε₁ first rises through zero at 0.86 eV, but with an ε₂ of 6.5 that is too damped to count as a plasmon. The lowest zero that is sharp, or has little loss, is the plasmon at 18.03 eV.", "Up to 8 eV, the mean ε₂ of the transitions between bands has a local peak of 13 at 2.4 eV. It is already over 1 at 0.3 eV, the lowest energy that is looked at, so no onset is given. A clear window, in which it stays under 1 just above the plasmon, is looked for only where the plasmon lies under 5 eV.", "Between 0.5 and 5 eV, a small sphere of it in water absorbs with its most prominent peak at 0.80 eV, where its cross-section for each volume is 13 μm² per μm³ and ε is −2.9 + 6.3i for the polarisation that absorbs most. By 5 eV that cross-section has risen further, to 44. The sphere's plasmon needs ε₁ near −3.5 and a small ε₂.", "From 7.21 eV to 7.27 eV, ε₁ is negative for one polarisation and positive for another, and that is the widest of several such stretches. But to count as hyperbolic it has to be larger in size than ε₂ in both, and no such range is 0.05 eV wide. Within that stretch it comes nearest at 7.24 eV, where ε is −0.11 + 4.8i along b and 0.14 + 4.9i at 15° from c."]}, "run_times": {"this_property": ["r²SCAN single point with independent-particle optics (12 atoms, 256 k-points, 128-point k-mesh for the optics, 153 bands, k·p interpolation between the k-points): 43 s on 16 vCPUs (AMD EPYC)."]}}